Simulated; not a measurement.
{"formula": "InAlF4", "space_group": "C2/c", "property": "Seebeck coefficient against doping and temperature", "of": {"carriers": "holes"}, "method": {"name": "Boltzmann equation at a constant relaxation time, on r²SCAN's bands with spin–orbit coupling", "program": "The DFT code and BoltzTraP2 26.3.1", "known_error": "In our only tests with gaps over 1 eV in r²SCAN, on three oxides and TiCoSb, whose gaps reach 2.2 eV, it fell short of all 14 measured coefficients, typically by a third."}, "notes": ["BoltzTraP2 interpolated the bands from 593 k-points that symmetry leaves distinct, and misses further points near the edges by about 2 meV.", "Each mass is that of one parabolic band with as many holes and the same conductivity or Seebeck coefficient.", "While one sign of carrier conducts, the coefficient depends on how the relaxation time changes with energy, and not on its length. The second set of values has scattering in proportion to the density of states, which in doped crystals missed measurements by more, nearly always falling short, and sometimes had the wrong sign.", "The highest power factor is sought among the dopings of 10¹⁷ to 10²¹ per cm³ that give the coefficient the carriers' own sign, and leave the Fermi level within 0.5 eV of the gap.", "Doping only moves the Fermi level in the static crystal's bands, which is crude at 10²¹ per cm³. Phonon drag and polarons are left out, and whether the crystal can be so doped or so heated isn't calculated.", "The remaining notes are on the crystal's structure and ground state.", "The gap of a halide in r²SCAN is typically 25 to 35% too narrow, by our tests."], "caution": "Some of these results are doubtful; see the notes after them.", "structure": {"cell": {"a": 13.576, "b": 4.956, "c": 5.133, "beta": 111.31}, "sites": [["In", "4e", 0, 0.2401, 0.25], ["Al", "4c", 0.25, 0.25, 0], ["F", "8f", 0.1158, 0.3527, 0.8809], ["F", "8f", 0.219, 0.0267, 0.6956]], "relaxed_in": "r²SCAN", "starting_structure": "a calculated one from the Alexandria database"}, "values": {"net_doping_per_cm3": [1e+18, 1e+19, 1e+20, 1e+21], "seebeck_coefficient_microvolt_per_K": {"300 K": [596, 398, 201, 41], "600 K": [658, 460, 262, 78], "900 K": [694, 496, 298, 108]}, "seebeck_coefficient_with_scattering_by_density_of_states_microvolt_per_K": {"300 K": [575, 378, 188, 31], "600 K": [642, 444, 247, 61], "900 K": [675, 477, 279, 85]}, "seebeck_coefficient_by_axis_microvolt_per_K": {"best conducting": {"300 K": [596, 398, 201, 41], "600 K": [658, 460, 262, 79], "900 K": [695, 497, 299, 110]}, "second": {"300 K": [596, 398, 201, 41], "600 K": [658, 460, 262, 78], "900 K": [693, 494, 296, 103]}, "third": {"300 K": [549, 351, 162, 46], "600 K": [634, 436, 242, 86], "900 K": [685, 487, 292, 117]}}, "conductivity_over_relaxation_time_1e18_per_ohm_m_s": {"300 K": [0.023, 0.23, 2.3, 20], "600 K": [0.022, 0.22, 2.2, 19], "900 K": [0.02, 0.2, 2.0, 18]}, "conductivity_over_relaxation_time_by_axis_1e18_per_ohm_m_s": {"best conducting": {"300 K": [0.049, 0.49, 4.9, 42], "600 K": [0.046, 0.46, 4.6, 40], "900 K": [0.043, 0.43, 4.2, 38]}, "second": {"300 K": [0.021, 0.21, 2.0, 17], "600 K": [0.019, 0.19, 1.9, 17], "900 K": [0.018, 0.18, 1.8, 16]}, "third": {"300 K": [0.00039, 0.0039, 0.033, 0.2], "600 K": [0.00027, 0.0027, 0.026, 0.2], "900 K": [0.00024, 0.0024, 0.023, 0.2]}}, "fermi_level_below_the_valence_band_top_eV": {"300 K": [-0.12, -0.06, 0.01, 0.17], "600 K": [-0.29, -0.17, -0.04, 0.17], "900 K": [-0.47, -0.29, -0.1, 0.15]}, "conductivity_mass_in_electron_masses": {"300 K": [1.2, 1.2, 1.2, 1.4], "600 K": [1.3, 1.3, 1.3, 1.5], "900 K": [1.4, 1.4, 1.4, 1.6]}, "seebeck_mass_in_electron_masses": {"300 K": [2.2, 2.2, 2.1, 1.4], "600 K": [1.8, 1.8, 1.7, 1.4], "900 K": [1.6, 1.6, 1.6, 1.3]}, "highest_power_factor_over_relaxation_time_1e10_W_per_m_K2_s": {"300 K": 9.7, "600 K": 18, "900 K": 25}, "doping_at_that_power_factor_per_cm3": {"300 K": 2e+20, "600 K": 3e+20, "900 K": 4e+20}, "seebeck_coefficient_at_that_power_factor_microvolt_per_K": {"300 K": 166, "600 K": 171, "900 K": 174}, "gap_of_these_bands_eV": 2.77}, "ground_state": {"method": "r²SCAN", "program": "dft", "energy_above_hull_meV_per_atom": 22, "magnetic_order": "none"}, "notes_on_the_results": {"notes": ["The bands have a gap of 2.77 eV, against a gap of 2.80 eV without spin–orbit coupling.", "Within 0.3 eV of their top, the valence bands have maxima at the zone-boundary point k = (1, 0, 0) (one valley). Here k is in the reciprocal axes of the conventional cell. Valleys with a barrier of under 15 meV between them count as one.", "The values without an axis are for grains of all orientations side by side. In so low a symmetry the axes are the conductivity's principal ones, which are found anew at each doping and temperature. It can conduct under 5% as well along the third as it does at best, so the coefficient there is of little use."]}, "run_times": {"this_property": ["r²SCAN+SOC single point with band energies, 3 runs (12 atoms, 60 k-points): from 16 s (bands at 70 k-points) to 37 s (bands at 262 k-points) on 16 vCPUs, summing to 78 s.", "BoltzTraP2, band interpolation and Boltzmann transport (12 atoms, 4 bands, 593 irreducible k-points): 6 s on 4 vCPUs (Intel Xeon).", "BoltzTraP2, band interpolation and search for valleys (12 atoms, 4 bands, 593 irreducible k-points): 4 s on 4 vCPUs (Intel Xeon).", "Together these used 21 vCPU-minutes."]}}